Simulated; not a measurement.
{"material": "amorphous Dy₀.₆Er₀.₄O₁.₅ on 4H-SiC", "family": "amorphous insulators on GaN and silicon carbide", "design": {"channel": "4H-SiC", "host": "Dy", "guest": "Er", "share": 0.4, "nitrogen": 0}, "what": "one periodic stack of amorphous Dy₀.₆Er₀.₄O₁.₅ and 4H-SiC(0001), with two interfaces", "formula": "Dy23Er15C120H24O69Si120", "method": "Quenched from the melt with the learned potential PET-MAD, and partly relaxed in r²SCAN (our DFT code) with the channel's inner planes held. The barriers use this stack's line-up, HSE06 edges for the channel, and dielectric-dependent PBE0 edges for the vibrating glass. The channel is two mirrored halves, whose backs are capped with hydrogen and face each other across a gap.", "check_against_measurements": {"summary": "Barriers for holes were compared with 18 photoemission values from three groups, mostly of simple oxides on GaN. A change of insulator within one group's values was 0.63 eV off, against 1.03 eV for predicting no change, but among the metal oxides alone it was hardly better than predicting no change. Barriers for electrons failed the same check (1.6 eV off, no better than no change), and oxynitrides, the interface's own dipole and the other properties are unchecked.", "properties": {"barrier for holes": {"bar": "missed, with an error in a change of 0.63 eV, where 0.5 was allowed and predicting no change gives 1.03", "least_change_taken_as_resolved": "0.65 eV"}}, "failed": {"barrier for electrons": "an error in a change of 1.63 eV, against a bar of 0.50 and 1.60 for predicting no change"}}, "known_limit": "Against 12 measured cases on GaN and SiC, ten of this method's conduction edges were within about 0.8 eV, as often high as low. MgO's was about 3 eV too low, and that of an oxide of Al and Ti 1.5 eV too high. So a change in the barrier for electrons between insulators was no better than predicting none. Where our DFT code holds a lanthanide's 4f shell in the core, it uses pslibrary's PAW files with an added f projector. That projector was set by agreement with VASP, so a repeat in VASP isn't wholly independent.", "caveats": ["The learned potential treated Dy as Y. DFT has Dy with its 4f shell in the core, so the edges leave out any 4f levels.", "The learned potential treated Er as Y. DFT has Er with its 4f shell in the core, so the edges leave out any 4f levels.", "By our own rule, a cell is partly crystallised if its cations' strongest Bragg peak is over half a perfect crystal's. Glassy ones have 0.15 to 0.4 of it, and some lie between.", "The hybrid's gaps of these glasses can miss those of real films by about 2 eV either way. Silica's is 9.9 eV against a measured 8.9 (Afanas'ev and Stesmans, 2000), and MgO's barriers on GaN are 2.3 eV for holes and 0.1 for electrons, against a measured 1.2 and 2.8 (Supardan and colleagues, 2019)."], "quench_ps": 13.8, "partly_crystallised": false, "strongest_bragg_peak_of_the_cations": 0.41, "barriers_ev": {"electrons": 0.195, "holes": 2.25}, "r2scan_gap_at_one_k_point_ev": 1.496, "largest_force_left_ev_angstrom": 0.112, "structure_from_learned_potential": {"lattice_angstrom": [[9.228, 5.328, 0.0], [-9.228, 5.328, 0.0], [0.0, 0.0, 47.96]], "sites_fractional": [["Si", 0.9958, 0.4949, 0.5718], ["Si", 0.1656, 0.8301, 0.5726], ["Si", 0.9951, 0.9952, 0.5711], ["Si", 0.1599, 0.3272, 0.5742], ["Si", 0.3311, 0.6592, 0.5727], ["Si", 0.3252, 0.1597, 0.5702], ["Si", 0.4987, 0.4947, 0.5716], ["Si", 0.6644, 0.8294, 0.5731], ["Si", 0.4957, 0.9974, 0.5706], ["Si", 0.6597, 0.3285, 0.5709], ["Si", 0.8322, 0.6635, 0.5729], ["Si", 0.8258, 0.1599, 0.5703], ["C", 0.1646, 0.6619, 0.5592], ["C", 0.3291, 0.9955, 0.5578], ["C", 0.1606, 0.1641, 0.5586], ["C", 0.3286, 0.4926, 0.5595], ["C", 0.4974, 0.8288, 0.5595], ["C", 0.4943, 0.3274, 0.5578], ["C", 0.6661, 0.6645, 0.5592], ["C", 0.8284, 0.9944, 0.5582], ["C", 0.6623, 0.1638, 0.5576], ["C", 0.8297, 0.4966, 0.5591], ["C", 0.998, 0.8292, 0.559], ["C", 0.9963, 0.3287, 0.5591], ["Si", 0.1665, 0.6659, 0.5195], ["Si", 0.3324, 0.999, 0.5187], ["Si", 0.1655, 0.1669, 0.5191], ["Si", 0.3318, 0.4982, 0.5196], ["Si", 0.4995, 0.8322, 0.5194], ["Si", 0.499, 0.3323, 0.5187], ["Si", 0.667, 0.6668, 0.5195], ["Si", 0.8322, 0.9986, 0.5189], ["Si", 0.6659, 0.1664, 0.5186], ["Si", 0.8328, 0.4998, 0.5193], ["Si", 0.9996, 0.8324, 0.5193], ["Si", 0.0001, 0.3328, 0.5193], ["C", 0.1667, 0.5, 0.5059], ["C", 0.3333, 0.8333, 0.5059], ["C", 0.1667, 1.0, 0.5059], ["C", 0.3333, 0.3333, 0.5059], ["C", 0.5, 0.6667, 0.5059], ["C", 0.5, 0.1667, 0.5059], ["C", 0.6667, 0.5, 0.5059], ["C", 0.8333, 0.8333, 0.5059], ["C", 0.6667, 1.0, 0.5059], ["C", 0.8333, 0.3333, 0.5059], ["C", 0.0, 0.6667, 0.5059], ["C", 0.0, 0.1667, 0.5059], ["Si", 0.1667, 0.5, 0.4664], ["Si", 0.3333, 0.8333, 0.4664], ["Si", 0.1667, 1.0, 0.4664], ["Si", 0.3333, 0.3333, 0.4664], ["Si", 0.5, 0.6667, 0.4664], ["Si", 0.5, 0.1667, 0.4664], ["Si", 0.6667, 0.5, 0.4664], ["Si", 0.8333, 0.8333, 0.4664], ["Si", 0.6667, 1.0, 0.4664], ["Si", 0.8333, 0.3333, 0.4664], ["Si", 0.0, 0.6667, 0.4664], ["Si", 0.0, 0.1667, 0.4664], ["C", 0.1667, 0.6667, 0.4532], ["C", 0.3333, 0.0, 0.4532], ["C", 0.1667, 0.1667, 0.4532], ["C", 0.3333, 0.5, 0.4532], ["C", 0.5, 0.8333, 0.4532], ["C", 0.5, 0.3333, 0.4532], ["C", 0.6667, 0.6667, 0.4532], ["C", 0.8333, 0.0, 0.4532], ["C", 0.6667, 0.1667, 0.4532], ["C", 0.8333, 0.5, 0.4532], ["C", 0.0, 0.8333, 0.4532], ["C", 0.0, 0.3333, 0.4532], ["Si", 0.1667, 0.6667, 0.4139], ["Si", 0.3333, 0.0, 0.4139], ["Si", 0.1667, 0.1667, 0.4139], ["Si", 0.3333, 0.5, 0.4139], ["Si", 0.5, 0.8333, 0.4139], ["Si", 0.5, 0.3333, 0.4139], ["Si", 0.6667, 0.6667, 0.4139], ["Si", 0.8333, 0.0, 0.4139], ["Si", 0.6667, 0.1667, 0.4139], ["Si", 0.8333, 0.5, 0.4139], ["Si", 0.0, 0.8333, 0.4139], ["Si", 0.0, 0.3333, 0.4139], ["C", 1.0, 0.5, 0.4009], ["C", 0.1667, 0.8333, 0.4009], ["C", 0.0, 0.0, 0.4009], ["C", 0.1667, 0.3333, 0.4009], ["C", 0.3333, 0.6667, 0.4009], ["C", 0.3333, 0.1667, 0.4009], ["C", 0.5, 0.5, 0.4009], ["C", 0.6667, 0.8333, 0.4009], ["C", 0.5, 1.0, 0.4009], ["C", 0.6667, 0.3333, 0.4009], ["C", 0.8333, 0.6667, 0.4009], ["C", 0.8333, 0.1667, 0.4009], ["Si", 1.0, 0.5, 0.3614], ["Si", 0.1667, 0.8333, 0.3614], ["Si", 0.0, 0.0, 0.3614], ["Si", 0.1667, 0.3333, 0.3614], ["Si", 0.3333, 0.6667, 0.3614], ["Si", 0.3333, 0.1667, 0.3614], ["Si", 0.5, 0.5, 0.3614], ["Si", 0.6667, 0.8333, 0.3614], ["Si", 0.5, 1.0, 0.3614], ["Si", 0.6667, 0.3333, 0.3614], ["Si", 0.8333, 0.6667, 0.3614], ["Si", 0.8333, 0.1667, 0.3614], ["C", 0.1667, 0.6667, 0.3482], ["C", 0.3333, 0.0, 0.3482], ["C", 0.1667, 0.1667, 0.3482], ["C", 0.3333, 0.5, 0.3482], ["C", 0.5, 0.8333, 0.3482], ["C", 0.5, 0.3333, 0.3482], ["C", 0.6667, 0.6667, 0.3482], ["C", 0.8333, 0.0, 0.3482], ["C", 0.6667, 0.1667, 0.3482], ["C", 0.8333, 0.5, 0.3482], ["C", 0.0, 0.8333, 0.3482], ["C", 0.0, 0.3333, 0.3482], ["H", 0.1667, 0.6667, 0.3259], ["H", 0.3333, 0.0, 0.3259], ["H", 0.1667, 0.1667, 0.3259], ["H", 0.3333, 0.5, 0.3259], ["H", 0.5, 0.8333, 0.3259], ["H", 0.5, 0.3333, 0.3259], ["H", 0.6667, 0.6667, 0.3259], ["H", 0.8333, 0.0, 0.3259], ["H", 0.6667, 0.1667, 0.3259], ["H", 0.8333, 0.5, 0.3259], ["H", 0.0, 0.8333, 0.3259], ["H", 0.0, 0.3333, 0.3259], ["Si", 1.0, 0.5016, 0.0035], ["Si", 0.1686, 0.8418, 0.9998], ["Si", 0.0006, 0.0041, 0.9996], ["Si", 0.1715, 0.335, 0.999], ["Si", 0.3271, 0.6647, 0.9989], ["Si", 0.3393, 0.1688, 0.9985], ["Si", 0.4979, 0.503, 0.9991], ["Si", 0.6679, 0.8295, 0.9983], ["Si", 0.497, 0.996, 0.9999], ["Si", 0.6679, 0.3387, 0.9989], ["Si", 0.8384, 0.6692, 0.9999], ["Si", 0.8285, 0.165, 0.9986], ["C", 0.1656, 0.6711, 0.0136], ["C", 0.3352, 0.0024, 0.0135], ["C", 0.1698, 0.1682, 0.0127], ["C", 0.3321, 0.5016, 0.0133], ["C", 0.4996, 0.8298, 0.0121], ["C", 0.5015, 0.3372, 0.0125], ["C", 0.6687, 0.6661, 0.0128], ["C", 0.8316, 0.0007, 0.0125], ["C", 0.6652, 0.1685, 0.0125], ["C", 0.8333, 0.501, 0.0138], ["C", 0.0005, 0.8377, 0.0133], ["C", 1.0, 0.3318, 0.0119], ["Si", 0.1666, 0.6676, 0.0527], ["Si", 0.3336, 0.0006, 0.0523], ["Si", 0.1677, 0.167, 0.0519], ["Si", 0.3334, 0.5002, 0.0522], ["Si", 0.5001, 0.8323, 0.0517], ["Si", 0.5001, 0.3339, 0.0519], ["Si", 0.6669, 0.6666, 0.052], ["Si", 0.8326, 0.9999, 0.0519], ["Si", 0.6662, 0.167, 0.0519], ["Si", 0.833, 0.5001, 0.0529], ["Si", 0.0, 0.8344, 0.0523], ["Si", 1.0, 0.3327, 0.0522], ["C", 0.1667, 0.5, 0.0655], ["C", 0.3333, 0.8333, 0.0655], ["C", 0.1667, 1.0, 0.0655], ["C", 0.3333, 0.3333, 0.0655], ["C", 0.5, 0.6667, 0.0655], ["C", 0.5, 0.1667, 0.0655], ["C", 0.6667, 0.5, 0.0655], ["C", 0.8333, 0.8333, 0.0655], ["C", 0.6667, 1.0, 0.0655], ["C", 0.8333, 0.3333, 0.0655], ["C", 0.0, 0.6667, 0.0655], ["C", 0.0, 0.1667, 0.0655], ["Si", 0.1667, 0.5, 0.105], ["Si", 0.3333, 0.8333, 0.105], ["Si", 0.1667, 1.0, 0.105], ["Si", 0.3333, 0.3333, 0.105], ["Si", 0.5, 0.6667, 0.105], ["Si", 0.5, 0.1667, 0.105], ["Si", 0.6667, 0.5, 0.105], ["Si", 0.8333, 0.8333, 0.105], ["Si", 0.6667, 1.0, 0.105], ["Si", 0.8333, 0.3333, 0.105], ["Si", 0.0, 0.6667, 0.105], ["Si", 0.0, 0.1667, 0.105], ["C", 0.1667, 0.6667, 0.1181], ["C", 0.3333, 0.0, 0.1181], ["C", 0.1667, 0.1667, 0.1181], ["C", 0.3333, 0.5, 0.1181], ["C", 0.5, 0.8333, 0.1181], ["C", 0.5, 0.3333, 0.1181], ["C", 0.6667, 0.6667, 0.1181], ["C", 0.8333, 0.0, 0.1181], ["C", 0.6667, 0.1667, 0.1181], ["C", 0.8333, 0.5, 0.1181], ["C", 0.0, 0.8333, 0.1181], ["C", 0.0, 0.3333, 0.1181], ["Si", 0.1667, 0.6667, 0.1575], ["Si", 0.3333, 0.0, 0.1575], ["Si", 0.1667, 0.1667, 0.1575], ["Si", 0.3333, 0.5, 0.1575], ["Si", 0.5, 0.8333, 0.1575], ["Si", 0.5, 0.3333, 0.1575], ["Si", 0.6667, 0.6667, 0.1575], ["Si", 0.8333, 0.0, 0.1575], ["Si", 0.6667, 0.1667, 0.1575], ["Si", 0.8333, 0.5, 0.1575], ["Si", 0.0, 0.8333, 0.1575], ["Si", 0.0, 0.3333, 0.1575], ["C", 1.0, 0.5, 0.1705], ["C", 0.1667, 0.8333, 0.1705], ["C", 0.0, 0.0, 0.1705], ["C", 0.1667, 0.3333, 0.1705], ["C", 0.3333, 0.6667, 0.1705], ["C", 0.3333, 0.1667, 0.1705], ["C", 0.5, 0.5, 0.1705], ["C", 0.6667, 0.8333, 0.1705], ["C", 0.5, 1.0, 0.1705], ["C", 0.6667, 0.3333, 0.1705], ["C", 0.8333, 0.6667, 0.1705], ["C", 0.8333, 0.1667, 0.1705], ["Si", 1.0, 0.5, 0.21], ["Si", 0.1667, 0.8333, 0.21], ["Si", 0.0, 0.0, 0.21], ["Si", 0.1667, 0.3333, 0.21], ["Si", 0.3333, 0.6667, 0.21], ["Si", 0.3333, 0.1667, 0.21], ["Si", 0.5, 0.5, 0.21], ["Si", 0.6667, 0.8333, 0.21], ["Si", 0.5, 1.0, 0.21], ["Si", 0.6667, 0.3333, 0.21], ["Si", 0.8333, 0.6667, 0.21], ["Si", 0.8333, 0.1667, 0.21], ["C", 0.1667, 0.6667, 0.2231], ["C", 0.3333, 0.0, 0.2231], ["C", 0.1667, 0.1667, 0.2231], ["C", 0.3333, 0.5, 0.2231], ["C", 0.5, 0.8333, 0.2231], ["C", 0.5, 0.3333, 0.2231], ["C", 0.6667, 0.6667, 0.2231], ["C", 0.8333, 0.0, 0.2231], ["C", 0.6667, 0.1667, 0.2231], ["C", 0.8333, 0.5, 0.2231], ["C", 0.0, 0.8333, 0.2231], ["C", 0.0, 0.3333, 0.2231], ["H", 0.1667, 0.6667, 0.2455], ["H", 0.3333, 0.0, 0.2455], ["H", 0.1667, 0.1667, 0.2455], ["H", 0.3333, 0.5, 0.2455], ["H", 0.5, 0.8333, 0.2455], ["H", 0.5, 0.3333, 0.2455], ["H", 0.6667, 0.6667, 0.2455], ["H", 0.8333, 0.0, 0.2455], ["H", 0.6667, 0.1667, 0.2455], ["H", 0.8333, 0.5, 0.2455], ["H", 0.0, 0.8333, 0.2455], ["H", 0.0, 0.3333, 0.2455], ["O", 0.0002, 0.0159, 0.9657], ["O", 0.5526, 0.0379, 0.774], ["Dy", 0.8185, 0.0181, 0.8127], ["O", 0.3289, 0.6493, 0.6645], ["O", 0.1496, 0.9117, 0.7579], ["O", 0.0205, 0.0283, 0.9058], ["Er", 0.5998, 0.1745, 0.6962], ["O", 0.554, 0.418, 0.8183], ["Er", 0.6299, 0.1577, 0.9418], ["O", 0.144, 0.3155, 0.6098], ["O", 0.8773, 0.6807, 0.7122], ["O", 0.6294, 0.7866, 0.7952], ["O", 0.2217, 0.7186, 0.8034], ["Er", 0.0982, 0.8917, 0.7055], ["O", 0.8602, 0.0088, 0.857], ["O", 0.6126, 0.2654, 0.7384], ["O", 0.4984, 0.0082, 0.6047], ["Er", 0.6384, 0.9897, 0.6355], ["O", 0.1377, 0.6993, 0.7101], ["O", 0.9164, 0.6446, 0.9067], ["O", 0.2939, 0.6501, 0.966], ["O", 0.0549, 0.2037, 0.8041], ["O", 0.6797, 0.3514, 0.965], ["Er", 0.9288, 0.5025, 0.7017], ["Dy", 0.3882, 0.1025, 0.7548], ["O", 0.0319, 0.0446, 0.7186], ["O", 0.6163, 0.9419, 0.7084], ["O", 0.578, 0.9685, 0.8351], ["O", 0.728, 0.7999, 0.9068], ["O", 0.7077, 0.2249, 0.6499], ["Er", 0.0742, 0.2305, 0.8717], ["O", 0.0554, 0.9267, 0.661], ["Er", 0.7442, 0.6443, 0.8066], ["Dy", 0.3068, 0.5172, 0.9322], ["Er", 0.318, 0.29, 0.8098], ["O", 0.1664, 0.8471, 0.9663], ["O", 0.1669, 0.3192, 0.9107], ["Er", 0.8489, 0.834, 0.6365], ["O", 0.9912, 0.9924, 0.6052], ["Dy", 0.0512, 0.6551, 0.9442], ["Er", 0.788, 0.2375, 0.7574], ["O", 0.0365, 0.4103, 0.8536], ["O", 0.9373, 0.9011, 0.801], ["O", 0.8043, 0.2409, 0.8037], ["Er", 0.3723, 0.8089, 0.6983], ["O", 0.8252, 0.0467, 0.7554], ["Dy", 0.9362, 0.2968, 0.6356], ["Er", 0.676, 0.6186, 0.9362], ["Dy", 0.502, 0.5077, 0.864], ["O", 0.8359, 0.663, 0.6078], ["Er", 0.6557, 0.5751, 0.7038], ["O", 0.647, 0.3267, 0.6052], ["O", 0.4522, 0.681, 0.8591], ["O", 0.7327, 0.6762, 0.8506], ["Dy", 0.47, 0.16, 0.633], ["O", 0.3665, 0.2957, 0.6537], ["O", 0.8109, 0.1493, 0.6042], ["O", 0.6819, 0.8196, 0.9644], ["O", 0.3082, 0.1449, 0.6042], ["Dy", 0.422, 0.7298, 0.817], ["O", 0.0353, 0.4405, 0.7591], ["O", 0.179, 0.3349, 0.9653], ["O", 0.3056, 0.4982, 0.7975], ["O", 0.3376, 0.0856, 0.8052], ["O", 0.3313, 0.6462, 0.607], ["Dy", 0.0476, 0.408, 0.8077], ["O", 0.8143, 0.1574, 0.9644], ["Dy", 0.1258, 0.6827, 0.7602], ["O", 0.6573, 0.645, 0.66], ["O", 0.6867, 0.0528, 0.909], ["Dy", 0.8271, 0.9904, 0.9347], ["Dy", 0.0475, 0.0591, 0.7644], ["O", 0.1732, 0.6113, 0.9125], ["Dy", 0.1545, 0.1354, 0.6363], ["O", 0.874, 0.0683, 0.6562], ["Dy", 0.5671, 0.1398, 0.8143], ["Dy", 0.1166, 0.8528, 0.8122], ["Dy", 0.589, 0.8484, 0.7531], ["Dy", 0.8557, 0.0655, 0.7035], ["O", 0.2822, 0.2536, 0.761], ["O", 0.4919, 0.5151, 0.9655], ["O", 0.4903, 0.5021, 0.9087], ["Er", 0.7644, 0.4778, 0.6387], ["O", 0.3496, 0.7163, 0.746], ["O", 0.5357, 0.6119, 0.7373], ["O", 0.853, 0.6617, 0.9663], ["O", 0.939, 0.6365, 0.7934], ["O", 0.079, 0.7949, 0.8558], ["Dy", 0.6375, 0.8965, 0.8751], ["Dy", 0.3135, 0.485, 0.7532], ["O", 0.9749, 0.5103, 0.658], ["O", 0.671, 0.8361, 0.6079], ["Dy", 0.1804, 0.6742, 0.6333], ["O", 0.1725, 0.8278, 0.6064], ["O", 0.844, 0.2611, 0.7092], ["Er", 0.0568, 0.5999, 0.8763], ["O", 0.4932, 0.9899, 0.9664], ["O", 0.2852, 0.3092, 0.8537], ["O", 0.3582, 0.0132, 0.7123], ["O", 0.5084, 0.4933, 0.605], ["Dy", 0.4244, 0.5295, 0.6409], ["O", 0.9915, 0.4887, 0.6064], ["Dy", 0.1815, 0.1618, 0.9382], ["O", 0.695, 0.4138, 0.6841], ["O", 0.3487, 0.1698, 0.9649], ["O", 0.4585, 0.9853, 0.6618], ["Dy", 0.9132, 0.8248, 0.8791]]}, "structure_after_r2scan": {"lattice_angstrom": [[9.228, 5.328, 0.0], [-9.228, 5.328, 0.0], [0.0, 0.0, 47.96]], "sites_fractional": [["Si", 0.9978, 0.4989, 0.5718], ["Si", 0.1679, 0.8333, 0.5725], ["Si", 0.9991, 0.9992, 0.5708], ["Si", 0.1637, 0.3307, 0.5732], ["Si", 0.3337, 0.6618, 0.5725], ["Si", 0.3292, 0.1631, 0.5701], ["Si", 0.501, 0.4985, 0.5715], ["Si", 0.6677, 0.8342, 0.5734], ["Si", 0.4991, 0.002, 0.5711], ["Si", 0.6641, 0.3339, 0.5706], ["Si", 0.8345, 0.6677, 0.5728], ["Si", 0.8299, 0.1648, 0.5702], ["C", 0.1669, 0.6647, 0.5594], ["C", 0.3321, 0.9984, 0.5579], ["C", 0.1645, 0.1668, 0.5584], ["C", 0.3315, 0.496, 0.5591], ["C", 0.4998, 0.8326, 0.5599], ["C", 0.4974, 0.331, 0.5579], ["C", 0.6682, 0.6682, 0.5594], ["C", 0.8317, 0.9985, 0.5583], ["C", 0.6654, 0.1676, 0.5577], ["C", 0.8327, 0.501, 0.5589], ["C", 0.0003, 0.8323, 0.5589], ["C", 0.9992, 0.3329, 0.559], ["Si", 0.1668, 0.6663, 0.5195], ["Si", 0.333, 0.9994, 0.5188], ["Si", 0.1662, 0.1672, 0.519], ["Si", 0.3324, 0.4987, 0.5194], ["Si", 0.5001, 0.833, 0.5196], ["Si", 0.4993, 0.3328, 0.5188], ["Si", 0.6674, 0.6676, 0.5195], ["Si", 0.8326, 0.9991, 0.519], ["Si", 0.6661, 0.1668, 0.5187], ["Si", 0.8333, 0.5005, 0.5192], ["Si", 0.9999, 0.8328, 0.5193], ["Si", 0.0004, 0.3335, 0.5192], ["C", 0.1667, 0.5, 0.5059], ["C", 0.3333, 0.8333, 0.5059], ["C", 0.1667, 1.0, 0.5059], ["C", 0.3333, 0.3333, 0.5059], ["C", 0.5, 0.6667, 0.5059], ["C", 0.5, 0.1667, 0.5059], ["C", 0.6667, 0.5, 0.5059], ["C", 0.8333, 0.8333, 0.5059], ["C", 0.6667, 1.0, 0.5059], ["C", 0.8333, 0.3333, 0.5059], ["C", 0.0, 0.6667, 0.5059], ["C", 0.0, 0.1667, 0.5059], ["Si", 0.1667, 0.5, 0.4664], ["Si", 0.3333, 0.8333, 0.4664], ["Si", 0.1667, 1.0, 0.4664], ["Si", 0.3333, 0.3333, 0.4664], ["Si", 0.5, 0.6667, 0.4664], ["Si", 0.5, 0.1667, 0.4664], ["Si", 0.6667, 0.5, 0.4664], ["Si", 0.8333, 0.8333, 0.4664], ["Si", 0.6667, 1.0, 0.4664], ["Si", 0.8333, 0.3333, 0.4664], ["Si", 0.0, 0.6667, 0.4664], ["Si", 0.0, 0.1667, 0.4664], ["C", 0.1667, 0.6667, 0.4532], ["C", 0.3333, 0.0, 0.4532], ["C", 0.1667, 0.1667, 0.4532], ["C", 0.3333, 0.5, 0.4532], ["C", 0.5, 0.8333, 0.4532], ["C", 0.5, 0.3333, 0.4532], ["C", 0.6667, 0.6667, 0.4532], ["C", 0.8333, 0.0, 0.4532], ["C", 0.6667, 0.1667, 0.4532], ["C", 0.8333, 0.5, 0.4532], ["C", 0.0, 0.8333, 0.4532], ["C", 0.0, 0.3333, 0.4532], ["Si", 0.1667, 0.6667, 0.4139], ["Si", 0.3333, 0.0, 0.4139], ["Si", 0.1667, 0.1667, 0.4139], ["Si", 0.3333, 0.5, 0.4139], ["Si", 0.5, 0.8333, 0.4139], ["Si", 0.5, 0.3333, 0.4139], ["Si", 0.6667, 0.6667, 0.4139], ["Si", 0.8333, 0.0, 0.4139], ["Si", 0.6667, 0.1667, 0.4139], ["Si", 0.8333, 0.5, 0.4139], ["Si", 0.0, 0.8333, 0.4139], ["Si", 0.0, 0.3333, 0.4139], ["C", 1.0, 0.5, 0.4009], ["C", 0.1667, 0.8333, 0.4009], ["C", 0.0, 0.0, 0.4009], ["C", 0.1667, 0.3333, 0.4009], ["C", 0.3333, 0.6667, 0.4009], ["C", 0.3333, 0.1667, 0.4009], ["C", 0.5, 0.5, 0.4009], ["C", 0.6667, 0.8333, 0.4009], ["C", 0.5, 1.0, 0.4009], ["C", 0.6667, 0.3333, 0.4009], ["C", 0.8333, 0.6667, 0.4009], ["C", 0.8333, 0.1667, 0.4009], ["Si", 1.0, 0.5, 0.3614], ["Si", 0.1667, 0.8333, 0.3614], ["Si", 0.0, 0.0, 0.3614], ["Si", 0.1667, 0.3333, 0.3614], ["Si", 0.3333, 0.6667, 0.3614], ["Si", 0.3333, 0.1667, 0.3614], ["Si", 0.5, 0.5, 0.3614], ["Si", 0.6667, 0.8333, 0.3614], ["Si", 0.5, 1.0, 0.3614], ["Si", 0.6667, 0.3333, 0.3614], ["Si", 0.8333, 0.6667, 0.3614], ["Si", 0.8333, 0.1667, 0.3614], ["C", 0.1667, 0.6667, 0.3482], ["C", 0.3333, 0.0, 0.3482], ["C", 0.1667, 0.1667, 0.3482], ["C", 0.3333, 0.5, 0.3482], ["C", 0.5, 0.8333, 0.3482], ["C", 0.5, 0.3333, 0.3482], ["C", 0.6667, 0.6667, 0.3482], ["C", 0.8333, 0.0, 0.3482], ["C", 0.6667, 0.1667, 0.3482], ["C", 0.8333, 0.5, 0.3482], ["C", 0.0, 0.8333, 0.3482], ["C", 0.0, 0.3333, 0.3482], ["H", 0.1667, 0.6667, 0.3259], ["H", 0.3333, 0.0, 0.3259], ["H", 0.1667, 0.1667, 0.3259], ["H", 0.3333, 0.5, 0.3259], ["H", 0.5, 0.8333, 0.3259], ["H", 0.5, 0.3333, 0.3259], ["H", 0.6667, 0.6667, 0.3259], ["H", 0.8333, 0.0, 0.3259], ["H", 0.6667, 0.1667, 0.3259], ["H", 0.8333, 0.5, 0.3259], ["H", 0.0, 0.8333, 0.3259], ["H", 0.0, 0.3333, 0.3259], ["Si", 0.0003, 0.4993, 0.0083], ["Si", 0.1692, 0.8434, 0.9996], ["Si", 0.0022, 0.0047, 0.9997], ["Si", 0.1727, 0.3345, 0.9989], ["Si", 0.325, 0.6621, 0.9988], ["Si", 0.3404, 0.1686, 0.9987], ["Si", 0.4985, 0.5026, 0.9992], ["Si", 0.669, 0.8298, 0.9981], ["Si", 0.4975, 0.9954, 0.9993], ["Si", 0.6675, 0.3349, 0.9986], ["Si", 0.8411, 0.6685, 0.9988], ["Si", 0.8282, 0.1633, 0.9988], ["C", 0.1649, 0.6709, 0.0135], ["C", 0.3361, 0.0017, 0.0133], ["C", 0.1708, 0.1684, 0.0127], ["C", 0.3324, 0.5012, 0.0132], ["C", 0.4987, 0.8281, 0.0114], ["C", 0.5029, 0.3373, 0.0122], ["C", 0.6707, 0.6658, 0.012], ["C", 0.8322, 0.0001, 0.0123], ["C", 0.6654, 0.1666, 0.0125], ["C", 0.8334, 0.4997, 0.0134], ["C", 0.0009, 0.8369, 0.0128], ["C", 0.0005, 0.3307, 0.0116], ["Si", 0.1668, 0.6683, 0.0534], ["Si", 0.3337, 0.0009, 0.0522], ["Si", 0.1683, 0.1671, 0.0519], ["Si", 0.3338, 0.5001, 0.0522], ["Si", 0.5001, 0.8317, 0.0515], ["Si", 0.5001, 0.3336, 0.0518], ["Si", 0.6676, 0.6669, 0.0517], ["Si", 0.8322, 0.9993, 0.0519], ["Si", 0.6655, 0.1659, 0.0519], ["Si", 0.8323, 0.4999, 0.0533], ["Si", 0.9999, 0.8346, 0.0521], ["Si", 0.9999, 0.3317, 0.0529], ["C", 0.1667, 0.5, 0.0655], ["C", 0.3333, 0.8333, 0.0655], ["C", 0.1667, 1.0, 0.0655], ["C", 0.3333, 0.3333, 0.0655], ["C", 0.5, 0.6667, 0.0655], ["C", 0.5, 0.1667, 0.0655], ["C", 0.6667, 0.5, 0.0655], ["C", 0.8333, 0.8333, 0.0655], ["C", 0.6667, 1.0, 0.0655], ["C", 0.8333, 0.3333, 0.0655], ["C", 0.0, 0.6667, 0.0655], ["C", 0.0, 0.1667, 0.0655], ["Si", 0.1667, 0.5, 0.105], ["Si", 0.3333, 0.8333, 0.105], ["Si", 0.1667, 1.0, 0.105], ["Si", 0.3333, 0.3333, 0.105], ["Si", 0.5, 0.6667, 0.105], ["Si", 0.5, 0.1667, 0.105], ["Si", 0.6667, 0.5, 0.105], ["Si", 0.8333, 0.8333, 0.105], ["Si", 0.6667, 1.0, 0.105], ["Si", 0.8333, 0.3333, 0.105], ["Si", 0.0, 0.6667, 0.105], ["Si", 0.0, 0.1667, 0.105], ["C", 0.1667, 0.6667, 0.1181], ["C", 0.3333, 0.0, 0.1181], ["C", 0.1667, 0.1667, 0.1181], ["C", 0.3333, 0.5, 0.1181], ["C", 0.5, 0.8333, 0.1181], ["C", 0.5, 0.3333, 0.1181], ["C", 0.6667, 0.6667, 0.1181], ["C", 0.8333, 0.0, 0.1181], ["C", 0.6667, 0.1667, 0.1181], ["C", 0.8333, 0.5, 0.1181], ["C", 0.0, 0.8333, 0.1181], ["C", 0.0, 0.3333, 0.1181], ["Si", 0.1667, 0.6667, 0.1575], ["Si", 0.3333, 0.0, 0.1575], ["Si", 0.1667, 0.1667, 0.1575], ["Si", 0.3333, 0.5, 0.1575], ["Si", 0.5, 0.8333, 0.1575], ["Si", 0.5, 0.3333, 0.1575], ["Si", 0.6667, 0.6667, 0.1575], ["Si", 0.8333, 0.0, 0.1575], ["Si", 0.6667, 0.1667, 0.1575], ["Si", 0.8333, 0.5, 0.1575], ["Si", 0.0, 0.8333, 0.1575], ["Si", 0.0, 0.3333, 0.1575], ["C", 1.0, 0.5, 0.1705], ["C", 0.1667, 0.8333, 0.1705], ["C", 0.0, 0.0, 0.1705], ["C", 0.1667, 0.3333, 0.1705], ["C", 0.3333, 0.6667, 0.1705], ["C", 0.3333, 0.1667, 0.1705], ["C", 0.5, 0.5, 0.1705], ["C", 0.6667, 0.8333, 0.1705], ["C", 0.5, 1.0, 0.1705], ["C", 0.6667, 0.3333, 0.1705], ["C", 0.8333, 0.6667, 0.1705], ["C", 0.8333, 0.1667, 0.1705], ["Si", 1.0, 0.5, 0.21], ["Si", 0.1667, 0.8333, 0.21], ["Si", 0.0, 0.0, 0.21], ["Si", 0.1667, 0.3333, 0.21], ["Si", 0.3333, 0.6667, 0.21], ["Si", 0.3333, 0.1667, 0.21], ["Si", 0.5, 0.5, 0.21], ["Si", 0.6667, 0.8333, 0.21], ["Si", 0.5, 1.0, 0.21], ["Si", 0.6667, 0.3333, 0.21], ["Si", 0.8333, 0.6667, 0.21], ["Si", 0.8333, 0.1667, 0.21], ["C", 0.1667, 0.6667, 0.2231], ["C", 0.3333, 0.0, 0.2231], ["C", 0.1667, 0.1667, 0.2231], ["C", 0.3333, 0.5, 0.2231], ["C", 0.5, 0.8333, 0.2231], ["C", 0.5, 0.3333, 0.2231], ["C", 0.6667, 0.6667, 0.2231], ["C", 0.8333, 0.0, 0.2231], ["C", 0.6667, 0.1667, 0.2231], ["C", 0.8333, 0.5, 0.2231], ["C", 0.0, 0.8333, 0.2231], ["C", 0.0, 0.3333, 0.2231], ["H", 0.1667, 0.6667, 0.2455], ["H", 0.3333, 0.0, 0.2455], ["H", 0.1667, 0.1667, 0.2455], ["H", 0.3333, 0.5, 0.2455], ["H", 0.5, 0.8333, 0.2455], ["H", 0.5, 0.3333, 0.2455], ["H", 0.6667, 0.6667, 0.2455], ["H", 0.8333, 0.0, 0.2455], ["H", 0.6667, 0.1667, 0.2455], ["H", 0.8333, 0.5, 0.2455], ["H", 0.0, 0.8333, 0.2455], ["H", 0.0, 0.3333, 0.2455], ["O", 0.006, 0.0199, 0.9659], ["O", 0.585, 0.0708, 0.7705], ["Dy", 0.861, 0.0642, 0.8112], ["O", 0.3632, 0.6907, 0.6642], ["O", 0.1859, 0.9552, 0.7564], ["O", 0.033, 0.026, 0.908], ["Er", 0.6369, 0.2066, 0.694], ["O", 0.5821, 0.5028, 0.8172], ["Er", 0.6399, 0.1551, 0.9418], ["O", 0.1477, 0.3187, 0.6086], ["O", 0.9117, 0.7138, 0.7108], ["O", 0.6717, 0.828, 0.7923], ["O", 0.2782, 0.7852, 0.8003], ["Er", 0.1251, 0.9224, 0.7037], ["O", 0.9086, 0.0758, 0.8553], ["O", 0.6486, 0.3026, 0.7358], ["O", 0.5065, 0.0187, 0.6053], ["Er", 0.6557, 0.0116, 0.6344], ["O", 0.1711, 0.7379, 0.7083], ["O", 0.9769, 0.67, 0.9021], ["O", 0.277, 0.64, 0.9662], ["O", 0.0922, 0.252, 0.8006], ["O", 0.6842, 0.3442, 0.9648], ["Er", 0.9634, 0.5357, 0.7017], ["Dy", 0.4236, 0.1472, 0.7522], ["O", 0.0644, 0.0773, 0.7169], ["O", 0.6468, 0.9865, 0.7073], ["O", 0.6219, 0.9967, 0.8316], ["O", 0.7503, 0.8081, 0.9063], ["O", 0.7341, 0.2474, 0.6488], ["Er", 0.1093, 0.2822, 0.8679], ["O", 0.0682, 0.9389, 0.6603], ["Er", 0.7877, 0.7075, 0.8065], ["Dy", 0.3195, 0.5206, 0.9323], ["Er", 0.3589, 0.345, 0.807], ["O", 0.1703, 0.8483, 0.966], ["O", 0.1794, 0.3283, 0.9091], ["Er", 0.8608, 0.8453, 0.6355], ["O", 0.9997, 0.9999, 0.6049], ["Dy", 0.0793, 0.6634, 0.9422], ["Er", 0.8196, 0.2731, 0.7544], ["O", 0.0824, 0.4599, 0.8502], ["O", 0.9784, 0.9494, 0.7994], ["O", 0.8355, 0.2771, 0.8006], ["Er", 0.4038, 0.8505, 0.697], ["O", 0.8615, 0.088, 0.7527], ["Dy", 0.9619, 0.3077, 0.6349], ["Er", 0.677, 0.6361, 0.9386], ["Dy", 0.5315, 0.5534, 0.863], ["O", 0.8403, 0.6699, 0.6079], ["Er", 0.6927, 0.6058, 0.7019], ["O", 0.6597, 0.3406, 0.605], ["O", 0.4743, 0.7186, 0.8573], ["O", 0.7661, 0.751, 0.8498], ["Dy", 0.4875, 0.1861, 0.6328], ["O", 0.3781, 0.3157, 0.6534], ["O", 0.8202, 0.1607, 0.6042], ["O", 0.6862, 0.8219, 0.9638], ["O", 0.3179, 0.152, 0.6043], ["Dy", 0.4613, 0.7639, 0.8141], ["O", 0.0423, 0.485, 0.7554], ["O", 0.1793, 0.3362, 0.965], ["O", 0.3314, 0.5398, 0.7926], ["O", 0.3856, 0.1458, 0.8026], ["O", 0.334, 0.6473, 0.6069], ["Dy", 0.0768, 0.4478, 0.8038], ["O", 0.8179, 0.158, 0.9643], ["Dy", 0.1655, 0.7313, 0.7585], ["O", 0.674, 0.6796, 0.6613], ["O", 0.7034, 0.0596, 0.9081], ["Dy", 0.8396, 0.9964, 0.9344], ["Dy", 0.0864, 0.1023, 0.7623], ["O", 0.2167, 0.6371, 0.9114], ["Dy", 0.1665, 0.1469, 0.6355], ["O", 0.8973, 0.087, 0.6551], ["Dy", 0.5992, 0.1585, 0.811], ["Dy", 0.1585, 0.9009, 0.8112], ["Dy", 0.6246, 0.8885, 0.7507], ["Dy", 0.8859, 0.0961, 0.7021], ["O", 0.3205, 0.2982, 0.7583], ["O", 0.4915, 0.5178, 0.9654], ["O", 0.5073, 0.5242, 0.9081], ["Er", 0.8062, 0.4884, 0.6361], ["O", 0.3847, 0.7534, 0.7431], ["O", 0.5778, 0.6536, 0.7345], ["O", 0.8571, 0.6558, 0.9649], ["O", 0.984, 0.6913, 0.7941], ["O", 0.1265, 0.8397, 0.8547], ["Dy", 0.6849, 0.9227, 0.872], ["Dy", 0.3589, 0.5288, 0.7488], ["O", 0.0092, 0.5246, 0.6586], ["O", 0.6778, 0.8455, 0.6085], ["Dy", 0.202, 0.6933, 0.6338], ["O", 0.1746, 0.8323, 0.6062], ["O", 0.8768, 0.2928, 0.7072], ["Er", 0.1293, 0.6535, 0.8737], ["O", 0.4984, 0.9905, 0.9657], ["O", 0.3191, 0.358, 0.8504], ["O", 0.388, 0.0491, 0.7107], ["O", 0.5092, 0.4988, 0.6049], ["Dy", 0.4497, 0.557, 0.6412], ["O", 0.9913, 0.4955, 0.6067], ["Dy", 0.189, 0.1683, 0.9388], ["O", 0.7344, 0.4481, 0.6817], ["O", 0.3518, 0.171, 0.9651], ["O", 0.4883, 0.0196, 0.6619], ["Dy", 0.9512, 0.8417, 0.8809]]}, "definitions": "The barrier for holes is the channel's valence edge less the insulator's, and that for electrons is the insulator's conduction edge less the channel's. By our own rule, the glass's valence edge passes over one filled level for every 20 anions, which in oxides usually puts it 0.2 to 0.7 eV under the highest, and with nitrogen can put it further. Its conduction edge passes over up to as many empty levels that are spread over fewer than ten atoms.", "run_times": ["r²SCAN and HSE06 on the channel's crystal in our DFT code (8 atoms): 8 s on 16 vCPUs (Intel Xeon).", "melt, quench and vibrations of the glass with PET-MAD, 6 runs (100 atoms): 911 to 1,577 s each on 4 vCPUs (AMD EPYC, Intel Xeon).", "r²SCAN relaxation of the glass in our DFT code, 6 runs (100 atoms): 130 to 824 s each on 16 vCPUs (Intel Xeon).", "levels of the glass in our DFT code, once with HSE06 and twice with dielectric-dependent PBE0, 6 runs (100 atoms): 426 to 538 s each on 16 vCPUs (Intel Xeon).", "melt and quench of the insulator on the channel with PET-MAD, 10 runs (275 atoms): 798 to 2,029 s each on 16 vCPUs (AMD EPYC, Intel Xeon).", "r²SCAN relaxation of the stack in our DFT code, 10 runs (371 atoms): 338 to 924 s each on 16 vCPUs (Intel Xeon)."]}